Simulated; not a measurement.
{"formula": "Li3TaO4", "space_group": "C2/c", "property": "point defect", "of": {"defect": "Li vacancy", "site": ["Li", "8f", 0.1869, 0.1186, 0.8862]}, "method": {"name": "r²SCAN supercell at one k-point, searched from several starting structures in PBEsol, corrected for its size, and set against HSE06's band edges", "program": "VASP 6.6.1, with our DFT code for the band edges and the permittivity, and pydefect 0.10.1 for the correction", "known_error": "This sort of defect wasn't checked systematically, but donors' levels deeper than 0.1 eV were 0.4 eV from measured ones on average, and anion vacancies' 0.6 eV, and localised holes were up to 0.8 eV too deep; formation energies were 0.5 eV off for Schottky and Frenkel pairs, nearly all in halides, and a like calculation of neutral oxygen vacancies was 0.8 eV off."}, "notes": ["The remaining notes are on the crystal's structure and ground state.", "In a wide-gap oxide of Ti, V, Nb, Ta, Mo or W, the gap in r²SCAN is typically 0 to 15% below the measured edge of absorption, by our tests."], "caution": "Some of these results are doubtful; see the notes after them.", "values": {"host_band_gap_eV": 6.21, "stable_charges": [1, 0, -1], "transition_levels": [{"charges": "+1/0", "above_valence_band_eV": null, "below_conduction_band_eV": null}, {"charges": "0/-1", "above_valence_band_eV": 1.3, "below_conduction_band_eV": 4.91, "kind": "hole localised at the defect"}], "formation_energy_with_fermi_level_at_valence_band_top_eV": {"+1": 1.69, "0": 2.04, "-1": 3.34}, "formation_energy_with_fermi_level_in_mid_gap_eV": 0.24, "growth_for_these_energies": {"favours_the_defect": "most", "chemical_potentials_from_elements_at_0_K_eV": {"Li": -2.93}, "in_equilibrium_with": ["O₂ gas at 1000 K and 1 bar", "solid LiTaO₃ from the Materials Project"]}, "opposite_growth": {"chemical_potentials_from_elements_at_0_K_eV": {"Li": -0.73}, "in_equilibrium_with": ["elemental Ta", "solid Li₈Ta₂O₉ (structure by analogy)"], "adds_to_formation_energy_eV": 2.19}, "unpaired_electrons": {"+1": 0, "0": 1, "-1": 0}, "capture_of_a_carrier": {"charge_before": 0, "captures": "electron", "zero_phonon_line_eV": 4.91, "relaxation_energy_eV": 1.64, "mean_phonon_energy_meV": 58, "huang_rhys_factor": 28.4, "classical_barrier_to_nonradiative_capture_eV": 1.62, "emission_peak_if_radiative_eV": 3.27, "emission_width_at_300_K_eV": 0.81}}, "structure": {"cell": {"a": 8.478, "b": 8.494, "c": 9.28, "beta": 117.06}, "sites": [["Li", "8f", 0.0413, 0.1023, 0.1251], ["Li", "8f", 0.1809, 0.3767, 0.3637], ["Li", "8f", 0.1869, 0.1186, 0.8862], ["Ta", "8f", 0.0796, 0.3583, 0.6248], ["O", "8f", 0.0578, 0.3904, 0.1126], ["O", "8f", 0.0606, 0.1372, 0.6179], ["O", "8f", 0.1657, 0.3762, 0.8625], ["O", "8f", 0.1956, 0.1249, 0.3678]], "relaxed_in": "r²SCAN", "starting_structure": "a measured one from the Crystallography Open Database"}, "ground_state": {"method": "r²SCAN", "program": "our DFT code", "energy_above_hull_meV_per_atom": 0, "magnetic_order": "none"}, "notes_on_the_results": {"notes": ["Charges from +3 to −1 were calculated, in a supercell of 128 atoms whose images lie 9.3 Å apart. There, at one mean-value k-point, away from Γ, VASP relaxed 14 defect structures with PBEsol, and then, with r²SCAN, the best at each charge that the defect held. A relaxation stops, often at its first step in the second functional, once it is predicted to gain under 4 meV more in the first or 8 meV in the second, and that gain is counted. One that runs out of steps may have up to 50 meV left. The size correction (after Kumagai and Oba) uses a static permittivity of 14 to 21 by axis. Of three sites it is on the one that is lowest at a charge of −1, by 0.01 and 0.14 eV in PBEsol. Its other charges were started only there, and on another site its levels may differ.", "Aligned by the mean electrostatic potential, HSE06's valence-band top lies 0.76 eV below r²SCAN's, and its conduction-band bottom 0.32 eV above r²SCAN's, whose gap is 5.13 eV with the supercell's settings. These values leave out spin–orbit coupling, which narrows the ground state's gap by 0.05 eV. Unless it is said below, a deep level stays put while those edges move, so its depth changes by that edge's shift.", "The level (+1/0) isn't settled, since if the localised hole comes out too deep, it comes out too near the valence band. The crossing (+1/−1) doesn't depend on that, and lies 0.82 eV above the valence-band top. At the level (0/−1) the hole is localised on a pair of O that were 2.61 Å apart. Its energy is taken from the orbital that it empties, in the distorted cell with that orbital filled, since r²SCAN would spread it out, and moves with the valence-band top from r²SCAN to HSE06.", "At a charge of −1, its 6 nearest O (at first 2.08 to 2.22 Å away) move about 0.1 Å outwards. At a charge of +1, its 6 nearest O (at first 2.08 to 2.22 Å away) move by up to 0.2 Å outwards and 0.6 Å inwards. At a charge of 0 the defect has the localised hole. It is shared by two O, which close from 2.61 to 2.30 Å and hold 43% of its orbital each.", "At a charge of 0 the defect can capture an electron from the conduction-band bottom, which frees 4.91 eV. The atoms then move, by 3.5 amu^½ Å in mass-weighted distance, and give 1.64 eV to phonons, so the emission peaks at 3.27 eV. Of that relaxation, 0.41 eV is the correction for the cell's size, mostly for the ions' polarisation beyond it. The motion and its forces are only those within the cell. By the forces that set off that motion, the phonons' mean energy is 58 meV, and so the Huang–Rhys factor is 28. That makes the band 0.73 eV wide at half its height in the cold, and 0.81 eV at 300 K. The two states' parabolas cross 1.6 eV up, which is the classical barrier to capture without light. Any error in HSE06's gap passes into these energies. Stiff modes rule the phonons' mean energy, so the Huang–Rhys factor is a lower bound. The electron is taken from its band's edge, though by this method it first traps itself in this crystal, by 1.01 eV, which would lower the zero-phonon line by as much. In our tests in GaN, this method's emission peaks were 0.15 to 0.9 eV too low.", "By this method a hole also traps itself in the perfect crystal, by 0.82 eV, so no more than the rest of its depth binds it to the defect.", "These numbers aren't settled, and are only for information. Counted from the valence-band top, the runs put the level (+1/0) at 0.35 eV.", "O₂ is taken as no richer than at 1000 K and 1 bar, and all else is at 0 K. With the Fermi level less than 2.87 eV below the conduction-band bottom its energy is below zero, so it would form until it had pushed the Fermi level back.", "The charge 0 may not be stable, since its hole moves with a band edge that may lie far beyond HSE06's. In such a compound of Ta, HSE06's gap may be too wide as well as too narrow, and the levels' depths err with it. The edges' error also passes into the formation energies of charged states, and of those with a shallow or localised carrier."]}, "run_times": {"this_property": ["Our DFT code, r²SCAN single point (32 atoms, 32 k-points): 11 s on 4 vCPUs (AMD EPYC).", "Our DFT code, HSE06 single point with band energies (32 atoms, 18 k-points, bands at 3 k-points): 64 s on 16 vCPUs (AMD EPYC).", "Our DFT code, r²SCAN single point with band energies (32 atoms, 72 k-points, bands at 4 k-points): 7 s on 16 vCPUs (AMD EPYC).", "Our DFT code, r²SCAN DFPT Γ-point phonons, permittivity and Born charges with their ground state (32 atoms, 32 k-points, further k-points of its own for the field's response): 52 s on 16 vCPUs (AMD EPYC).", "pydefect, finite-size charge corrections, 24 runs: 2 to 7 s each on 4 vCPUs, summing to 92 s.", "Its runs, timed or not, include those on the perfect crystal, and any on an element, but not those behind its hull of competing phases."]}}